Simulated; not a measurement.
{"reaction": "MoOF3 + NH3 → MoOF2(NH2) + HF", "what": "Exchange of F in trifluorooxomolybdenum with NH3, in the gas", "ligands": {"NH2": "amido"}, "about": "Each species is calculated as one uncharged molecule in vacuum, in its lowest form found, whatever its form in a real solid, liquid or vapour. Molecules are chosen to fill series, and some have never been made.", "series": ["Exchange of X in Mo(O)X3 with NH3, in the gas", "Exchange of F in MoOF3 with a co-reactant, in the gas"], "method": {"program": "The DFT code, in Gaussian basis sets, with all electrons and scalar relativity (X2C).", "structures": "Shapes, conformers and spins were searched with the learned potential OrbMol-v2. The lowest few of each spin were then relaxed in PBE0-D3(BJ), which also gave the harmonic vibrations. That used x2c-TZVPPall on C and H, and the energies' basis on other atoms.", "energies": "Single points on those structures, each with a search for lower electronic states, in x2c-TZVPPall (quadruple zeta from K on) with added diffuse functions, and with no counterpoise correction. Open shells are unrestricted, and so is a singlet where that lowers it. Each species has the spin that is lowest in ωB97M-V, which is the main method. ωB97M(2) is a double hybrid. Its second-order term can fail badly for a partly filled d shell, above all in the first row.", "CCSD(T)": "On restricted Hartree–Fock orbitals, in x2c-TZVPPall, plus MP2's change on going to x2c-QZVPPall with added diffuse functions. Hf to Hg instead have cc-pwCVTZ-PP and cc-pwCVQZ-PP, with core potentials. The valence is correlated, with any shells just under it, and the rest is frozen. It isn't extrapolated to a complete basis.", "thermal_terms": "An ideal gas at 1 bar, of rigid rotors with PBE0-D3(BJ)'s unscaled harmonic vibrations. The entropy of modes under about 100 cm⁻¹ is damped by Grimme's formula. Only one conformer counts, so entropies and free energies of floppy molecules are rough. All the methods share these terms, and the spin–orbit shift.", "charges_and_bond_orders": "Intrinsic charges and spin populations come from the DFT code's own form of intrinsic atomic orbitals, and bond orders are Wiberg–Mayer indices in similar orbitals.", "spin_orbit_coupling": "Its shift is that of self-consistent two-component PBE0, in a triple-zeta basis with spin–orbit core potentials on heavy atoms. A light degenerate radical has its first-order lowering instead, and a free F, Cl or Br atom has its hydride's shift plus that lowering (an atom's from the DFT code's built-in PBE atom)."}, "check_against_measurements": "This reaction counts as unchecked, as the check had too few cases like it. On 30 measured exchange enthalpies (nearly all the mean, per ligand, of replacing all of a centre's halides, methyls or hydrides with HF or water), ωB97M-V is off by a mean of 5 kJ/mol (11%), and passes the marks that were set beforehand.", "check_of_the_search": "Of 139 random reactions that were searched again, with 2.5 times the effort and other random starts, 0 of 263 species and 2 of 32 saddles came out over 4 kJ/mol lower. The largest fall in a barrier was 41 kJ/mol (13%). The reaction enthalpies moved by a mean of 0.1 kJ/mol (0.04%). That leaves out 1 whose repeat hadn't ended.", "products_less_reactants": {"enthalpy_at_298_K_kJ_per_mol": {"ωB97M-V": 29.6, "PBE0-D3(BJ)": 21.4, "r²SCAN-D4": 29.7, "ωB97M(2)": 28.4, "CCSD(T)": 16.7}, "agreement": "The 5 values agree on its sign. They span 13 kJ/mol, or 44% of ωB97M-V's.", "its_parts_kJ_per_mol": {"ωB97M-V electronic energy": 33.1, "spin–orbit shift": 0.2, "PBE0-D3(BJ) zero-point energy": -3.2, "heating to 298 K": -0.5}, "PBE0-D3(BJ)_entropy_at_298_K_J_per_mol_K": -14, "ωB97M-V_Gibbs_energy_at_1_bar_kJ_per_mol": {"298 K": 34, "500 K": 35, "700 K": 34}, "D3(BJ)_dispersion's_part_of_PBE0's_value_kJ_per_mol": -3.4}, "barrier": {"path": "One step, in the reactant's spin, in which one molecule of the co-reactant binds to the centre, and passes a hydrogen to the leaving ligand's donor atom. No other mechanism was searched, and one may be faster. Any complex of the two reactants isn't calculated here. Where a Lewis acid meets a base such as NH3 or H2O, the barrier from their complex can be higher by 100 kJ/mol or more.", "search": "It's the lowest found in 16 tries with the learned potential OrbMol-v2, refined in PBE0-D3(BJ). It was followed downhill to both sides in PBE0-D3(BJ) too.", "check_against_measurements": "This kind of step is unchecked, as the check had no such case. A check on 9 measured activation energies (of β-hydride elimination from alkyls of B, Al and Ga, and of the decay of SiH4, Si2H6 and GeH4) missed its marks, as only 5 gave a saddle in PBE0. With ωB97M-V added for such saddles, 9 of the same cases give one, and ωB97M-V is off by a mean of 10 kJ/mol (6.3%), and most on Si2H6, whose saddle lies under its products. Its changes between like molecules are 83% off, and too few are clear for a verdict.", "notes": ["In enthalpy the saddle lies below the separate products, so parting those takes more than this barrier."], "from_the_separate_reactants_to_the_saddle_without_tunnelling": {"enthalpy_at_298_K_kJ_per_mol": {"ωB97M-V": 17.5, "PBE0-D3(BJ)": 9.4, "r²SCAN-D4": 14.7, "ωB97M(2)": 17.4, "CCSD(T)": 8.9}, "agreement": "The 5 values agree on its sign. They span 9 kJ/mol, or 49% of ωB97M-V's.", "its_parts_kJ_per_mol": {"ωB97M-V electronic energy": 17.6, "spin–orbit shift": 0.1, "PBE0-D3(BJ) zero-point energy": 4.9, "heating to 298 K": -5.1}, "PBE0-D3(BJ)_entropy_at_298_K_J_per_mol_K": -153, "ωB97M-V_Gibbs_energy_at_1_bar_kJ_per_mol": {"298 K": 63, "500 K": 94, "700 K": 124}, "D3(BJ)_dispersion's_part_of_PBE0's_value_kJ_per_mol": -7.6}, "saddle_in_PBE0-D3(BJ)": {"imaginary_wavenumber_cm⁻¹": 75, "breaking": [{"bond": "N–H", "length_Å": 1.816, "order": 0.13}, {"bond": "Mo–F", "length_Å": 3.067, "order": 0.04}], "forming": [{"bond": "F–H", "length_Å": 0.943, "order": 0.64}, {"bond": "Mo–N", "length_Å": 1.965, "order": 0.93}], "moving_hydrogen's_intrinsic_charge_e": 0.46, "centre's_intrinsic_charge_e": 1.81, "atoms_Å": "Mo 0.000 0.000 0.000; O 0.349 1.420 -0.769; F -1.117 0.805 2.741; F 1.069 -0.721 1.330; F -0.122 -1.305 -1.320; N -1.921 -0.101 0.398; H -1.613 0.262 2.150; H -2.458 0.758 0.378; H -2.460 -0.838 -0.043"}}, "rates": {"method": "Transition-state theory for this one path, with no tunnelling or recrossing, for a free precursor molecule in 100 Pa of the co-reactant. It's capped where the step or its reverse would outrun the collisions of hard spheres 5 Å across. Where the two bind by over about 90 kJ/mol, most of the precursor can be held as their complex, and reacts more slowly than this. It's the forward rate alone, in the high-pressure limit, so a small molecule at a reactor's pressure can be far slower, and a surface far faster. The rates aren't checked against measurements, and an error of 10 kJ/mol changes one 8-fold at 300 °C. The methods share their entropies, whose error can be tenfold too, and isn't in the spread.", "200 °C": {"log10_of_the_rate_per_s": {"ωB97M-V": 0.1, "PBE0-D3(BJ)": 1.0, "r²SCAN-D4": 0.4, "ωB97M(2)": 0.1, "CCSD(T)": 1.0}, "spread_across_methods_in_powers_of_ten": 1.0, "in_ωB97M-V": {"set_by": "the saddle", "ΔH_kJ_per_mol": 18, "log10_of_the_prefactor_of_exp(−ΔH/RT)_per_s": 2.1}}, "300 °C": {"log10_of_the_rate_per_s": {"ωB97M-V": 0.5, "PBE0-D3(BJ)": 1.2, "r²SCAN-D4": 0.8, "ωB97M(2)": 0.5, "CCSD(T)": 1.3}, "spread_across_methods_in_powers_of_ten": 0.8, "in_ωB97M-V": {"set_by": "the saddle", "ΔH_kJ_per_mol": 19, "log10_of_the_prefactor_of_exp(−ΔH/RT)_per_s": 2.3}}, "400 °C": {"log10_of_the_rate_per_s": {"ωB97M-V": 0.8, "PBE0-D3(BJ)": 1.5, "r²SCAN-D4": 1.1, "ωB97M(2)": 0.9, "CCSD(T)": 1.5}, "spread_across_methods_in_powers_of_ten": 0.7, "in_ωB97M-V": {"set_by": "the saddle", "ΔH_kJ_per_mol": 20, "log10_of_the_prefactor_of_exp(−ΔH/RT)_per_s": 2.4}}}, "species": [{"species": "MoOF3", "name": "trifluorooxomolybdenum", "formula": "F3MoO", "spin": "doublet", "⟨S²⟩_in_ωB97M-V": 0.753, "starts_relaxed": {"by the learned potential": 16, "by DFT, until clearly higher": 5}, "in_PBE0-D3(BJ)": {"bonds_to_the_centre": [{"ligand": "O", "count": 1, "distances_Å": {"Mo–O": 1.646}, "bond_order": 2.01, "relaxed_force_constant_N_per_m": 929, "ligand's_intrinsic_charge_e": -0.47}, {"ligand": "F", "count": 3, "distances_Å": {"Mo–F": 1.85}, "bond_order": 0.72, "relaxed_force_constant_N_per_m": 432, "ligand's_intrinsic_charge_e": -0.5}], "angles_degrees": {"F–Mo–F": [95, 110], "F–Mo–O": [108, 123]}, "centre's_charge_e": {"intrinsic": 1.93, "Bader": 2.64}, "centre's_intrinsic_spin_population": 0.89, "dipole_moment_D": 1.33, "highest_filled_level_eV": -7.37, "orbital_gap_eV": 3.67, "zero_point_energy_kJ_per_mol": 23.8, "entropy_at_298_K_J_per_mol_K": 349, "strongest_harmonic_infrared_bands_[cm⁻¹,km/mol]": [[208, 13], [280, 10], [688, 273], [719, 144], [1083, 181]], "atoms_Å": "Mo 0.000 0.000 0.000; O -0.029 1.241 -1.081; F -0.844 0.083 1.644; F 1.765 -0.510 0.231; F -0.511 -1.547 -0.880"}}, {"species": "NH3", "name": "ammonia", "formula": "H3N", "smiles": "N", "spin": "singlet"}, {"species": "MoOF2(NH2)", "name": "amidodifluorooxomolybdenum", "formula": "H2F2MoNO", "spin": "doublet", "⟨S²⟩_in_ωB97M-V": 0.754, "starts_relaxed": {"by the learned potential": 24, "by DFT, until clearly higher": 5}, "in_PBE0-D3(BJ)": {"bonds_to_the_centre": [{"ligand": "O", "count": 1, "distances_Å": {"Mo–O": 1.66}, "bond_order": 1.93, "relaxed_force_constant_N_per_m": 876, "ligand's_intrinsic_charge_e": -0.53}, {"ligand": "F", "count": 1, "distances_Å": {"Mo–F": 1.86}, "bond_order": 0.69, "relaxed_force_constant_N_per_m": 414, "ligand's_intrinsic_charge_e": -0.52}, {"ligand": "F", "count": 1, "distances_Å": {"Mo–F": 1.871}, "bond_order": 0.72, "relaxed_force_constant_N_per_m": 406, "ligand's_intrinsic_charge_e": -0.51}, {"ligand": "NH2", "count": 1, "distances_Å": {"Mo–N": 1.908}, "bond_order": 1.1, "relaxed_force_constant_N_per_m": 388, "ligand's_intrinsic_charge_e": -0.21}], "angles_degrees": {"F–Mo–F": [116], "F–Mo–N": [91, 108], "F–Mo–O": [111, 119], "N–Mo–O": [108]}, "centre's_charge_e": {"intrinsic": 1.77, "Bader": 2.5}, "centre's_intrinsic_spin_population": 0.92, "dipole_moment_D": 2.13, "highest_filled_level_eV": -6.86, "orbital_gap_eV": 4.11, "zero_point_energy_kJ_per_mol": 86.4, "entropy_at_298_K_J_per_mol_K": 355, "strongest_harmonic_infrared_bands_[cm⁻¹,km/mol]": [[492, 165], [660, 85], [676, 121], [741, 105], [1052, 202]], "atoms_Å": "Mo 0.000 0.000 0.000; O -1.530 0.575 -0.291; F 0.831 0.443 1.604; F 1.066 0.090 -1.535; N -0.053 -1.903 -0.127; H 0.343 -2.380 -0.927; H -0.727 -2.477 0.358"}}, {"species": "HF", "name": "hydrogen fluoride", "formula": "HF", "smiles": "F", "spin": "singlet"}], "run_times": ["search over shapes, conformers and spins, with the learned potential OrbMol-v2, 4 runs (2 to 7 atoms): 10 to 28 s each on 4 vCPUs (AMD EPYC).", "PBE0-D3(BJ) relaxations and vibrations, in the DFT code, 4 runs (2 to 7 atoms): 4 to 965 s each on 4 vCPUs (AMD EPYC).", "single points in four functionals, with PBE0's charges and bond orders, in the DFT code, 5 runs (2 to 9 atoms): 9 to 104 s each on 4 vCPUs (AMD EPYC).", "PBE0 single points without and with spin–orbit coupling, in the DFT code, 5 runs (2 to 9 atoms): 3 to 64 s each on 4 vCPUs (AMD EPYC).", "CCSD(T) in a triple-zeta basis, and MP2 in a quadruple-zeta one, in the DFT code, 2 runs (5 to 7 atoms): 148 to 227 s each on 8 vCPUs (AMD EPYC).", "CCSD(T) in a triple-zeta basis, and MP2 in a quadruple-zeta one, in the DFT code, 2 runs (2 to 4 atoms): 3 s each on 4 vCPUs (AMD EPYC).", "search for the saddle point, with the learned potential OrbMol-v2 (9 atoms): 118 s on 4 vCPUs (AMD EPYC).", "PBE0-D3(BJ) saddle search and vibrations, in the DFT code (9 atoms): 729 s on 4 vCPUs (AMD EPYC).", "CCSD(T) in a triple-zeta basis, and MP2 in a quadruple-zeta one, in the DFT code (9 atoms): 306 s on 16 vCPUs (AMD EPYC)."]}